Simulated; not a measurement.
{"formula": "Sr2CoSbN", "space_group": "P4/mmm", "property": "relaxed structure and formation energy", "method": {"name": "r²SCAN", "program": "dft", "known_error": "On magnetic metals in our tests, it missed measured formation enthalpies by 0.08 eV per atom and volumes by 2% on average. Its competing phases and elements may have used any of our builds. Put on one zero, their energies agreed within 0.13 meV per atom in nine of ten, but about one magnetic run in fifty ended in another state."}, "notes": ["A learned potential took the relaxation's first steps, and DFT finished it. No distortion of lower symmetry was looked for, except any that an order of spins or orbitals brings, so the crystal may be unstable against one.", "The values with spin–orbit coupling rest on a further run, with no atom moved and the spins started along c. All the others leave it out.", "The hull is built from a list of measured and predicted phases of these elements, in the same method. Most of those were relaxed by a learned potential and then loosely by DFT, which in a few left the potential's cell as it was.", "In our tests the cohesive energies of 22 transition metals missed by 0.4 eV per atom on average, and a compound carries its elements' errors in proportion.", "The states at the Fermi level are averaged over about 0.1 eV.", "Our list of phases has no other structure of this formula, so none was compared.", "r²SCAN can give a metal moments that are too large, or that the real one lacks, and can choose the wrong order.", "r²SCAN puts the magnetic metals Cr, Fe and Co too low in energy beside many of their compounds, so this crystal's energy above the hull may be too high."], "structure": {"cell": {"a": 5.666, "c": 3.603}, "sites": [["Sr", "2e", 0, 0.5, 0.5], ["Co", "1a", 0, 0, 0], ["Sb", "1c", 0.5, 0.5, 0], ["N", "1b", 0, 0, 0.5]], "relaxed_in": "r²SCAN", "before_relaxation": {"source": "a calculated one from the Alexandria database", "space_group": "P4/mmm", "cell": {"a": 5.725, "c": 3.538}, "sites": [["Sr", "2e", 0, 0.5, 0.5], ["Co", "1a", 0, 0, 0], ["Sb", "1c", 0.5, 0.5, 0], ["N", "1b", 0, 0, 0.5]]}}, "values": {"formation_energy_eV_per_atom": -0.768, "energy_above_hull_meV_per_atom": 71, "cohesive_energy_eV_per_atom": 3.9, "band_gap_eV": 0.0, "states_at_fermi_level_per_eV_per_atom": 0.62, "unenhanced_sommerfeld_coefficient_mJ_per_K2_per_mol_of_atoms": 1.45, "density_g_per_cm3": 5.31, "volume_Å3_per_atom": 23.13, "magnetic_order": "antiferromagnetic", "kind_of_order_is_decided_in_this_method": true, "net_moment_μB_per_formula_unit": 0.0, "formation_energy_with_spin_orbit_eV_per_atom": -0.769, "band_gap_with_spin_orbit_eV": 0.0, "states_at_fermi_level_with_spin_orbit_per_eV_per_atom": 0.6, "dimensions_of_bonding": 3, "is_polar": false, "nearest_neighbours_Å": {"Co–N": 1.8, "Sr–N": 2.83, "Sr–Sb": 3.36}, "neighbours": {"Sr": "2 N at 2.83 Å (180° apart), 4 Co at 3.36 Å and 4 Sb at 3.36 Å", "Co": "2 N at 1.80 Å (180° apart) and 8 Sr at 3.36 Å", "Sb": "8 Sr at 3.36 Å", "N": "2 Co at 1.80 Å (180° apart) and 4 Sr at 2.83 Å [NCo₂Sr₄ octahedron]"}, "shortest_distances_of_other_pairs_Å": {"Sr–Sr": 3.6, "Co–Co": 3.6, "Sb–Sb": 3.6}, "lowest_mixture_of_other_formulas": [{"formula": "Sr5Sb4", "space_group": "Cmce", "share_of_atoms": 0.45, "formation_energy_eV_per_atom": -1.251, "structure_is_by_analogy": true}, {"formula": "SrCoN", "space_group": "P4/mmm", "share_of_atoms": 0.3, "formation_energy_eV_per_atom": -0.595, "structure_is_from": "our own calculations"}, {"formula": "SrN2", "space_group": "I4/mmm", "share_of_atoms": 0.15, "formation_energy_eV_per_atom": -0.654, "structure_is_from": "the Materials Project"}, {"formula": "Co", "share_of_atoms": 0.1}], "energy_above_that_mixture_meV_per_atom": 71}, "notes_on_the_results": {"notes": ["The formation energy is relative to fcc Sr (ferromagnetic in r²SCAN, unlike the real metal; the moments lower that metal by about 8 meV per Sr atom), ferromagnetic fcc Co (lower in r²SCAN than its usual form), rhombohedral Sb and N₂ molecules."]}, "run_times": {"relaxation_and_ground_state": ["The learned potential PET-OMat, first guess at the structure, which DFT may not use (5 atoms): 6 s on 4 vCPUs (AMD EPYC).", "r²SCAN single point, 12 runs: from 4 s (5 atoms, 350 k-points, light settings) to 20 s (5 atoms, 784 k-points, spin-polarised) on 4 vCPUs (AMD EPYC), summing to 2.5 min.", "r²SCAN single point, 7 runs (spin-polarised): from 10 s (20 atoms, 96 k-points, light settings) to 35 s (20 atoms, 256 k-points) on 16 vCPUs (AMD EPYC), summing to 1.9 min.", "r²SCAN relaxation, 3 runs (5 atoms): from 12 s (320 k-points, 5 steps) to 25 s (350 k-points, spin-polarised, 8 steps) on 4 vCPUs (AMD EPYC), summing to 52 s.", "r²SCAN relaxation, 4 runs (spin-polarised): from 11 s (10 atoms, 192 k-points, 5 steps) to 21 s (20 atoms, 96 k-points, 5 steps) on 16 vCPUs (AMD EPYC), summing to 56 s.", "r²SCAN single point with band energies (10 atoms, 8×8×8 k-mesh, bands at 94 k-points, spin-polarised): 17 s on 16 vCPUs (AMD EPYC).", "r²SCAN single point with density of states (10 atoms, 5×5×5 k-mesh, 10×10×10 k-mesh for the density of states, spin-polarised): 12 s on 16 vCPUs (AMD EPYC).", "r²SCAN+SOC single point with density of states (10 atoms, 5×5×5 k-mesh, 10×10×10 k-mesh for the density of states): 28 s on 16 vCPUs (AMD EPYC).", "Together these used 73 vCPU-minutes."]}}